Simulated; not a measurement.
{"formula": "C8H18N4O4", "space_group": "P2_1/c", "property": "Bader charges", "method": {"name": "r²SCAN+rVV10, with Bader's analysis of the density", "program": "our DFT code", "known_error": "In our tests on over 100 crystals, our DFT code's and VASP's mean charges of an element differed by 0.01 e in the median, and by about 0.3 e at most, in perchlorates, where our DFT code's match a calculation with all the electrons."}, "notes": ["Sites are numbered by element in the order of the structure's list, and are given only where an element's atoms differ by 0.05 e or more.", "A Bader charge is not an oxidation state: in a salt it's usually smaller, and in an alloy it also counts how the atoms share the space.", "Our own script averages the atoms' charges, and gives any maximum of the density on a bond between two like atoms of a non-metal or metalloid to those atoms.", "The remaining notes are on the crystal's structure and ground state.", "In a crystal of molecules, the gap in r²SCAN+rVV10 was typically 35 to 45% narrower than by G₀W₀ in our tests."], "structure": {"cell": {"a": 6.172, "b": 13.269, "c": 6.88, "beta": 109.08}, "sites": [["C", "4e", 0.0348, 0.0235, 0.1122], ["C", "4e", 0.1619, 0.5206, 0.2989], ["C", "4e", 0.2411, 0.5293, 0.7635], ["C", "4e", 0.4592, 0.2032, 0.2623], ["H", "4e", 0.1143, 0.5649, 0.158], ["H", "4e", 0.1955, 0.6068, 0.785], ["H", "4e", 0.1882, 0.0575, 0.7625], ["H", "4e", 0.2827, 0.0083, 0.4123], ["H", "4e", 0.3212, 0.5506, 0.4036], ["H", "4e", 0.3919, 0.5284, 0.7148], ["H", "4e", 0.3849, 0.2242, 0.7772], ["H", "4e", 0.3795, 0.7117, 0.2677], ["H", "4e", 0.4854, 0.1583, 0.4009], ["O", "4e", 0.0128, 0.2126, 0.537], ["O", "4e", 0.314, 0.1493, 0.0843], ["N", "4e", 0.0529, 0.7026, 0.4338], ["N", "4e", 0.099, 0.1304, 0.099]], "relaxed_in": "r²SCAN+rVV10", "starting_structure": "a measured one from the Crystallography Open Database"}, "values": {"mean_charges_e": {"C": 0.17, "H": 0.05, "O": -0.63, "N": 0.05}, "charges_of_unlike_sites_e": {"C1": 0.35, "C2": -0.03, "C3": -0.03, "C4": 0.4, "H1": 0.06, "H2": 0.06, "H3": 0.05, "H4": 0.02, "H5": 0.03, "H6": 0.03, "H7": 0.08, "H8": 0.09, "H9": 0.04, "O1": -0.56, "O2": -0.7, "N1": 0.29, "N2": -0.19}, "mean_basin_volumes_Å3": {"C": 8.2, "H": 6.0, "O": 13.7, "N": 9.5}}, "ground_state": {"method": "r²SCAN+rVV10", "program": "our DFT code", "energy_above_hull_meV_per_atom": 417, "magnetic_order": "none"}, "notes_on_the_results": {"notes": ["The remaining notes are on the crystal's structure and ground state.", "Its volume ends 9% smaller than in the measured structure from which it began. The calculation leaves out thermal and zero-point expansion."]}, "run_times": {"this_property": ["Our DFT code, r²SCAN+rVV10 single point with Bader charges (68 atoms, 90 k-points): 26 s on 16 vCPUs (AMD EPYC)."]}}